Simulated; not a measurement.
{"material": "amorphous SiO₂/largely crystalline HfO₂ with an oxide layer of 75% Lu and 25% Dy", "family": "dipole layers between amorphous silica and largely crystalline hafnia", "design": {"dopant": "Dy", "codopant": "Lu", "share": 75}, "added_cations_1e14_per_cm2": {"Dy": 1.81, "Lu": 5.44}, "method": "Learned potentials made this structure. NEP89 quenched the two films, and PET-MAD relaxed them, and then, with every mass set to 25 u, melted the middle of the stack at 5000 K, held it at 3200 K for 4.5 ps, cooled it to 1400 K in 9 ps and then to 100 K, and relaxed it. r²SCAN in our DFT code at 500 eV (PAW, Γ point, dipole correction) then relaxed it for up to 12 steps, towards 0.12 eV/Å. Atoms tagged 0 stayed where the potentials put them, and those tagged 2 moved as one body. The undoped stacks' and crystalline oxides' values were calculated beforehand in our DFT code, with the same PAW files. A threshold shift is the vacuum step of a blank, which is the same stack with a layer of HfO₂, less this stack's. The learned potential is poor for open 4f shells, so it melted Y in place of Dy, and only the DFT relaxation tells the two apart. There Dy is trivalent, with its 4f electrons held in the core, so their levels are left out of the gap.", "check_against_measurements": "This method missed its check: for six elements, differences between mean shifts were 0.32 V off, where 0.25 was allowed and predicting no change gives 0.44. That supports a large change's direction, and not its size. The other quantities are unchecked. Measured with Dy alone, in other stacks: about −0.25 V from a 1 nm cap, of which an unknown share reached the interface (Van Elshocht et al., Journal of Vacuum Science and Technology B 27, 209, 2009). No measured shift was compared for Lu.", "limits": "There is no silicon channel, gate metal or fixed charge, and the layer was put at the interface by hand. The potentials have no explicit long-range electrostatics. PET-MAD's energies favour large dipoles more than r²SCAN's do, so it probably exaggerates differences between layers. The slab's free faces can set its gap. The melt's height is fixed by an assumed volume for each oxide, which the added thickness mostly repeats.", "note": "This is one small glass. Its step scatters from glass to glass by 0.6 to 1.2 V, depending on the layer, so only the mean of many is a prediction. A state's shares are as our DFT code divides it among the atoms, and another division would give other shares.", "caution": "Some of these results are doubtful; see the notes after them.", "zero_of_the_shifts": "The blank only adds HfO₂ to HfO₂, which should shift nothing, yet its vacuum step lies 0.26 ± 0.05 V from that of the stack with no layer, for an unknown cause. So the zero of these shifts is unsure by about that much, and those from the blank were mostly more negative than the measured ones.", "threshold_shift_of_all_cells_V": {"mean": -0.384, "standard_error": 0.072, "cells": 127, "mean_from_the_stack_with_no_layer": -0.117}, "r2SCAN": {"vacuum_step_hafnia_less_silica_eV": 0.249, "slab_gap_eV": 3.416, "highest_filled_state_shares": {"Si": 0.0, "O": 0.95, "Hf": 0.05, "Dy": 0.0, "Lu": 0.0}, "lowest_empty_state_shares": {"Si": 0.08, "O": 0.5, "Hf": 0.13, "Dy": 0.27, "Lu": 0.02}, "threshold_shift_V": -1.865, "largest_force_left_eV_per_angstrom": 0.438, "dopants": {"Dy": {"effective_coordination_number": 4.83, "oxygen_bond_angstrom": 2.211, "share_of_its_oxygens_on_Si": 1.0, "share_of_its_oxygens_on_Hf": 0.22}, "Lu": {"effective_coordination_number": 5.36, "oxygen_bond_angstrom": 2.205, "share_of_its_oxygens_on_Si": 0.48, "share_of_its_oxygens_on_Hf": 0.7}}, "Si_O_Si_bridges": 37, "oxygens_on_one_Si": 22, "O_O_bonds": 0}, "structure_from_the_learned_potentials": {"cell_angstrom": [10.5, 10.5, 29.0], "elements": "Si O Si O O O O O O Si O O O O Si Si O Si O Si O O O O Si O Si Si O O Si O O Si Si Si O O O Si O Si O O O Si Si Si Si O O O O O O O O O O O Si Si O O Si O O Si O O O O Hf O O O O O O O O O O O Hf Hf Hf O Hf O O O O O Hf Hf O O Hf O Hf O O O Hf O O O O Hf Hf O O Hf O O O O Hf Hf O O Hf Hf O O Hf O O Hf O O O Hf Hf O O O Hf O Hf O Hf O O O Dy Lu O O Lu O O O O Dy Lu Lu O O Lu O Lu O", "tags": "11101010110010101110000110000110000010011010110111100110111000100001110011112122211211121222111221212222121122212221211121121112211112211221222211111111111111111111", "positions_angstrom": [[2.95, 3.684, 13.879], [9.151, 3.455, 12.016], [3.978, 9.705, 11.846], [9.895, 1.526, 6.158], [9.998, 5.187, 18.132], [2.95, 8.216, 5.436], [3.697, 8.946, 10.425], [3.954, 6.67, 8.86], [7.891, 5.812, 12.459], [8.506, 4.851, 11.249], [7.539, 0.433, 5.389], [5.524, 9.154, 5.361], [5.589, 9.656, 12.337], [8.316, 4.594, 7.801], [6.366, 0.449, 13.079], [4.426, 3.384, 8.683], [10.253, 1.311, 10.37], [7.207, 4.693, 8.959], [7.629, 3.695, 10.223], [0.412, 2.685, 6.701], [1.203, 8.597, 7.347], [1.874, 0.763, 8.325], [1.94, 2.366, 6.284], [7.567, 5.954, 9.95], [8.563, 6.775, 13.701], [10.326, 4.081, 6.136], [7.068, 9.426, 5.831], [8.041, 10.284, 8.43], [0.317, 2.795, 8.33], [5.956, 8.109, 9.668], [2.619, 9.185, 14.716], [9.375, 7.399, 7.381], [2.1, 6.208, 6.93], [9.219, 7.242, 5.764], [4.06, 9.236, 6.09], [2.875, 1.327, 7.135], [9.933, 5.516, 10.817], [3.12, 4.274, 8.355], [8.546, 5.795, 5.438], [9.602, 3.949, 17.144], [3.079, 9.242, 13.11], [1.636, 7.568, 6.157], [5.139, 7.715, 16.305], [5.764, 4.244, 8.33], [3.22, 5.177, 14.431], [4.477, 2.185, 11.608], [8.265, 1.59, 6.266], [4.478, 8.2, 9.128], [0.502, 6.697, 10.491], [4.644, 2.935, 10.211], [7.763, 10.158, 9.99], [0.289, 7.352, 5.231], [3.415, 0.221, 6.091], [8.723, 8.208, 12.88], [1.866, 2.525, 10.505], [9.588, 9.929, 8.095], [7.534, 6.932, 14.926], [4.005, 3.216, 12.745], [6.017, 1.721, 12.011], [7.849, 1.303, 7.845], [10.303, 8.498, 8.144], [2.657, 5.803, 8.404], [1.454, 6.001, 9.417], [7.112, 9.356, 7.463], [8.732, 4.411, 6.257], [4.313, 8.902, 7.641], [8.168, 8.371, 5.229], [1.004, 1.755, 9.367], [3.663, 0.794, 11.616], [10.243, 7.975, 9.722], [4.19, 2.051, 7.781], [7.878, 3.098, 5.765], [0.518, 2.654, 12.029], [5.969, 0.816, 14.562], [9.366, 0.194, 18.119], [8.869, 2.801, 18.087], [0.768, 4.194, 23.77], [5.011, 4.48, 16.212], [4.269, 4.194, 23.77], [0.768, 9.443, 23.77], [9.52, 1.784, 21.761], [4.385, 0.719, 17.856], [1.522, 0.702, 17.597], [7.769, 9.442, 23.77], [4.497, 9.24, 17.596], [6.692, 4.192, 17.183], [5.939, 6.171, 19.613], [4.27, 9.442, 23.77], [2.699, 7.209, 19.588], [6.02, 9.76, 21.95], [6.017, 1.786, 21.761], [9.52, 9.759, 21.95], [3.328, 3.007, 18.653], [6.114, 4.086, 19.09], [9.58, 1.633, 19.622], [2.518, 8.292, 23.341], [4.266, 7.002, 23.708], [0.452, 1.277, 13.32], [9.52, 3.043, 23.343], [8.412, 4.363, 16.157], [4.27, 5.627, 22.24], [7.771, 4.193, 23.771], [7.772, 7.001, 23.711], [4.27, 1.752, 23.717], [9.713, 6.657, 19.493], [2.519, 4.511, 21.952], [2.54, 8.823, 18.208], [2.859, 2.522, 14.995], [9.52, 4.507, 21.948], [6.02, 3.042, 23.344], [9.52, 8.291, 23.341], [6.489, 2.102, 17.075], [0.769, 7.001, 23.714], [4.271, 0.38, 22.245], [2.513, 7.038, 21.756], [4.754, 7.874, 19.139], [0.77, 1.752, 23.716], [0.81, 2.724, 19.592], [2.514, 1.404, 19.339], [7.467, 7.908, 16.679], [2.521, 1.79, 21.762], [9.35, 1.273, 15.46], [0.524, 9.503, 18.358], [2.519, 3.044, 23.345], [0.717, 8.08, 19.725], [7.688, 1.015, 20.057], [7.994, 0.645, 16.754], [6.02, 4.51, 21.952], [6.02, 7.035, 21.758], [3.919, 6.188, 16.115], [7.891, 6.005, 20.163], [1.05, 5.719, 20.069], [9.994, 6.259, 14.188], [7.77, 0.377, 22.243], [0.769, 5.629, 22.24], [9.238, 7.955, 17.974], [4.064, 5.685, 20.168], [7.769, 1.751, 23.712], [0.771, 0.38, 22.244], [8.388, 9.433, 15.649], [7.772, 5.626, 22.241], [9.522, 7.035, 21.758], [6.019, 8.292, 23.34], [2.52, 9.763, 21.953], [1.262, 7.16, 11.793], [6.582, 9.619, 17.431], [8.13, 1.64, 10.937], [1.433, 6.294, 13.639], [6.776, 6.246, 17.751], [2.584, 7.565, 15.035], [5.781, 1.883, 19.494], [7.953, 0.382, 12.768], [0.569, 3.481, 16.622], [1.104, 9.756, 14.936], [0.666, 0.23, 20.022], [7.594, 8.025, 10.898], [1.665, 4.314, 18.526], [4.596, 1.612, 15.999], [4.18, 0.623, 20.222], [1.523, 4.028, 13.129], [0.96, 1.533, 15.686], [3.648, 10.003, 15.672], [9.587, 10.061, 14.009], [2.797, 6.094, 17.75]]}, "structure_after_r2SCAN": {"cell_angstrom": [10.5, 10.5, 29.0], "elements": "Si O Si O O O O O O Si O O O O Si Si O Si O Si O O O O Si O Si Si O O Si O O Si Si Si O O O Si O Si O O O Si Si Si Si O O O O O O O O O O O Si Si O O Si O O Si O O O O Hf O O O O O O O O O O O Hf Hf Hf O Hf O O O O O Hf Hf O O Hf O Hf O O O Hf O O O O Hf Hf O O Hf O O O O Hf Hf O O Hf Hf O O Hf O O Hf O O O Hf Hf O O O Hf O Hf O Hf O O O Dy Lu O O Lu O O O O Dy Lu Lu O O Lu O Lu O", "tags": "11101010110010101110000110000110000010011010110111100110111000100001110011112122211211121222111221212222121122212221211121121112211112211221222211111111111111111111", "positions_angstrom": [[2.953, 3.482, 13.842], [9.264, 3.235, 12.017], [3.908, 9.6, 11.794], [9.895, 1.526, 6.158], [9.897, 4.638, 18.0], [2.95, 8.216, 5.436], [3.514, 8.884, 10.379], [3.954, 6.67, 8.86], [7.832, 5.446, 12.461], [8.625, 4.601, 11.359], [7.539, 0.433, 5.389], [5.524, 9.154, 5.361], [5.529, 9.514, 12.221], [8.316, 4.594, 7.801], [6.363, 0.262, 12.937], [4.426, 3.384, 8.683], [10.257, 1.219, 10.316], [7.189, 4.788, 8.953], [7.688, 3.775, 10.229], [0.412, 2.685, 6.701], [1.203, 8.597, 7.347], [1.874, 0.763, 8.325], [1.94, 2.366, 6.284], [7.344, 6.147, 9.738], [8.442, 6.497, 13.654], [10.326, 4.081, 6.136], [7.068, 9.426, 5.831], [8.041, 10.284, 8.43], [0.317, 2.795, 8.33], [5.865, 8.314, 9.688], [2.601, 8.913, 14.637], [9.375, 7.399, 7.381], [2.1, 6.208, 6.93], [9.219, 7.242, 5.764], [4.06, 9.236, 6.09], [2.875, 1.327, 7.135], [9.807, 5.472, 10.7], [3.12, 4.274, 8.355], [8.546, 5.795, 5.438], [9.58, 3.454, 16.922], [3.018, 9.092, 13.03], [1.636, 7.568, 6.157], [5.105, 7.56, 16.179], [5.764, 4.244, 8.33], [3.19, 4.967, 14.404], [4.499, 2.086, 11.566], [8.265, 1.59, 6.266], [4.408, 8.219, 9.13], [0.446, 6.623, 10.471], [4.657, 2.895, 10.198], [7.776, 10.136, 9.973], [0.289, 7.352, 5.231], [3.415, 0.221, 6.091], [8.566, 7.918, 12.814], [1.888, 2.442, 10.489], [9.588, 9.929, 8.095], [7.363, 6.564, 14.83], [4.06, 3.103, 12.724], [6.04, 1.582, 11.907], [7.849, 1.303, 7.845], [10.303, 8.498, 8.144], [2.657, 5.803, 8.404], [1.424, 5.957, 9.396], [7.112, 9.356, 7.463], [8.732, 4.411, 6.257], [4.313, 8.902, 7.641], [8.168, 8.371, 5.229], [0.997, 1.73, 9.345], [3.657, 0.711, 11.587], [10.256, 7.954, 9.716], [4.19, 2.051, 7.781], [7.878, 3.098, 5.765], [0.589, 2.353, 12.034], [5.949, 0.596, 14.41], [9.378, -0.348, 17.979], [8.914, 2.184, 17.764], [0.74, 3.664, 23.549], [4.971, 4.013, 15.964], [4.241, 3.665, 23.549], [0.741, 8.914, 23.55], [9.493, 1.255, 21.54], [4.337, 0.469, 17.683], [1.5, 0.318, 17.466], [7.741, 8.912, 23.549], [4.49, 8.977, 17.555], [6.655, 3.818, 16.962], [5.881, 5.724, 19.422], [4.242, 8.913, 23.549], [2.688, 6.778, 19.405], [5.992, 9.23, 21.73], [5.99, 1.257, 21.54], [9.492, 9.23, 21.729], [3.332, 2.636, 18.626], [6.123, 3.658, 18.869], [9.605, 1.136, 19.427], [2.491, 7.763, 23.12], [4.238, 6.473, 23.487], [0.503, 0.924, 13.246], [9.492, 2.513, 23.122], [8.387, 3.906, 15.948], [4.242, 5.098, 22.019], [7.744, 3.664, 23.55], [7.744, 6.472, 23.49], [4.243, 1.223, 23.497], [9.66, 6.167, 19.293], [2.491, 3.982, 21.731], [2.552, 8.442, 18.058], [2.821, 2.248, 14.857], [9.492, 3.977, 21.727], [5.992, 2.513, 23.123], [9.492, 7.762, 23.121], [6.47, 1.746, 16.912], [0.742, 6.471, 23.494], [4.243, -0.149, 22.024], [2.486, 6.509, 21.536], [4.712, 7.463, 19.001], [0.742, 1.222, 23.495], [0.769, 2.287, 19.406], [2.518, 0.978, 19.194], [7.353, 7.608, 16.568], [2.493, 1.26, 21.542], [9.376, 0.866, 15.364], [0.56, 9.062, 18.162], [2.492, 2.515, 23.124], [0.679, 7.592, 19.462], [7.667, 0.622, 19.765], [7.997, 0.321, 16.713], [5.993, 3.981, 21.732], [5.992, 6.506, 21.538], [4.04, 5.879, 16.041], [7.838, 5.52, 19.926], [1.026, 5.253, 19.857], [9.898, 6.046, 14.143], [7.743, -0.152, 22.022], [0.741, 5.1, 22.02], [9.053, 7.404, 17.794], [4.024, 5.212, 19.947], [7.742, 1.222, 23.492], [0.743, -0.15, 22.023], [8.261, 9.099, 15.51], [7.744, 5.097, 22.02], [9.495, 6.506, 21.538], [5.992, 7.763, 23.12], [2.493, 9.234, 21.732], [1.181, 6.964, 11.824], [6.574, 9.334, 17.414], [8.115, 1.594, 10.881], [1.364, 6.073, 13.666], [6.482, 5.845, 17.473], [2.659, 7.305, 14.95], [5.742, 1.477, 19.281], [7.956, 0.186, 12.621], [0.58, 3.103, 16.396], [1.035, 9.351, 14.866], [0.689, -0.25, 19.843], [7.561, 7.978, 10.793], [1.646, 3.876, 18.337], [4.584, 1.362, 15.83], [4.163, 0.035, 19.985], [1.524, 3.812, 13.081], [0.996, 1.126, 15.554], [3.573, 9.802, 15.566], [9.527, 9.728, 13.926], [2.799, 5.687, 17.551]]}, "notes_on_the_results": {"known_limit": "Where our DFT code holds a lanthanide's 4f shell in the core, it uses pslibrary's PAW files with an added f projector. That projector was set by agreement with VASP, so a repeat in VASP isn't wholly independent. "}, "run_times": ["melt and quench of 2 cells with the learned potential PET-MAD, 64 runs (164 atoms): 2,667 to 5,602 s each on 4 vCPUs (AMD EPYC, Intel Xeon).", "r²SCAN relaxation in our DFT code, 127 runs (164 atoms): 112 to 2,844 s each on 16 vCPUs (AMD EPYC, Intel Xeon).", "HSE06 single point in our DFT code, 4 runs (164 atoms): 563 to 2,771 s each on 16 vCPUs (AMD EPYC, Intel Xeon)."]}